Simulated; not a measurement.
{"formula": "MgZn2Te3", "space_group": "Cc", "property": "phonon spectrum", "method": {"name": "harmonic phonons by finite displacements in r²SCAN+rVV10", "program": "The DFT code for the forces and phonopy 4.13 for the interpolation, with our own scripts for the force constants and sums", "known_error": "In our tests of r²SCAN on insulators without moments, the highest optical frequency at Γ, without any longitudinal shift, was typically 1.3% from the measured one (91 crystals) and the entropy at 298 K 1.2% (62), with nine in ten within about 6 and 4%, but one soft polar mode was 30% too low."}, "notes": ["The force constants are from frozen waves at 6 distinct wavevectors, on a superlattice that is at least 15 Å across.", "The LO–TO splitting is from Born charges and ε∞ found by perturbation theory with r²SCAN.", "The optical frequencies at Γ are without the shift of the longitudinal modes.", "The sums over the modes are given whether or not the crystal survives to each temperature, and leave out anharmonicity and thermal expansion.", "An instability between the calculated wavevectors could be missed, as could a weak one to a uniform strain.", "The Debye temperature is that of a Debye spectrum with the same mean frequency, and can lie far from the usual one, which rests on the sound waves.", "The dispersion's lines are in the reciprocal axes of the conventional cell, and run from Γ up to the wave that doubles the primitive cell. A point with * is interpolated, which is least sure for the lowest branches, and can make a real mode imaginary. At ζ = 0 the longitudinal modes have their shift for that direction.", "Wavevectors q are in the reciprocal axes of the conventional cell. After ≡ comes the shortest equivalent one.", "The values leave out spin–orbit coupling.", "The remaining notes are on the crystal's structure and ground state.", "The gap in r²SCAN+rVV10 is typically 20 to 30% too narrow, by our tests.", "With spin–orbit coupling a gap in r²SCAN+rVV10 is usually too narrow, so it needn't be nearer the real one than the gap without."], "values": {"has_imaginary_modes": false, "highest_frequency_cm-1": 276, "optical_frequencies_at_gamma_cm-1": [41, 41, 54, 54, 60, 63, 75, 75, 78, 80, 119, 121, 128, 129, 132, 165, 167, 168, 169, 171, 172, 173, 174, 176, 177, 180, 180, 250, 253, 256, 258, 258, 267], "highest_longitudinal_frequency_at_gamma_cm-1": 276, "frequencies_at_zone_boundary_cm-1": {"q = (0, 0, 1/2)": [33, 33, 34, 34, 56, 56, 57, 57, 76, 76, 79, 79, 89, 89, 119, 119, 129, 129, 166, 166, 170, 170, 171, 171, 176, 176, 179, 179, 185, 185, 251, 251, 256, 256, 272, 272], "q = (1, 0, 0) ≡ (0, 1, 0)": [34, 38, 40, 41, 50, 52, 54, 57, 62, 64, 74, 75, 85, 88, 121, 126, 132, 138, 165, 168, 170, 170, 172, 173, 174, 176, 178, 179, 184, 187, 251, 255, 262, 262, 264, 271], "q = (1/2, 1/2, 0)": [37, 44, 45, 51, 53, 55, 58, 63, 70, 71, 72, 76, 86, 95, 114, 121, 123, 125, 167, 169, 170, 171, 174, 175, 176, 176, 177, 178, 182, 188, 249, 254, 258, 259, 266, 273], "q = (1/2, 1/2, 1/2)": [40, 40, 44, 47, 49, 53, 54, 56, 59, 60, 66, 70, 95, 100, 113, 116, 132, 138, 169, 169, 170, 171, 172, 174, 175, 177, 178, 179, 184, 186, 253, 254, 259, 262, 268, 271], "q = (1, 0, 1/2) ≡ (0, 1, 1/2)": [47, 47, 52, 52, 54, 54, 57, 57, 64, 64, 72, 72, 102, 102, 109, 109, 121, 121, 169, 169, 171, 171, 174, 174, 177, 177, 179, 179, 184, 184, 252, 252, 257, 257, 272, 272]}, "dispersion_cm-1": {"(ζ, 0, 0)": {"ζ = 0": [0, 0, 0, 41, 41, 53, 54, 60, 63, 75, 75, 78, 80, 119, 121, 128, 129, 132, 165, 167, 169, 170, 171, 173, 174, 175, 176, 179, 180, 190, 251, 253, 256, 258, 267, 275], "ζ = 1/2*": [30, 36, 50, 51, 54, 56, 57, 60, 63, 72, 75, 78, 89, 105, 106, 118, 126, 126, 166, 168, 170, 171, 173, 174, 175, 176, 178, 179, 181, 187, 249, 253, 258, 259, 266, 271], "ζ = 1": [34, 38, 40, 41, 50, 52, 54, 57, 62, 64, 74, 75, 85, 88, 121, 126, 132, 138, 165, 168, 170, 170, 172, 173, 174, 176, 178, 179, 184, 187, 251, 255, 262, 262, 264, 271]}, "(0, ζ, 0)": {"ζ = 0": [0, 0, 0, 41, 41, 53, 54, 60, 63, 75, 75, 78, 80, 119, 121, 128, 129, 132, 166, 167, 169, 169, 172, 172, 173, 174, 177, 179, 180, 192, 250, 254, 256, 258, 266, 276], "ζ = 1/2*": [19, 30, 45, 46, 49, 51, 54, 57, 61, 66, 69, 71, 75, 110, 124, 127, 129, 134, 166, 169, 169, 170, 172, 173, 174, 176, 177, 178, 182, 189, 251, 255, 258, 261, 265, 274], "ζ = 1": [34, 38, 40, 41, 50, 52, 54, 57, 62, 64, 74, 75, 85, 88, 121, 126, 132, 138, 165, 168, 170, 170, 172, 173, 174, 176, 178, 179, 184, 187, 251, 255, 262, 262, 264, 271]}, "(0, 0, ζ)": {"ζ = 0": [0, 0, 0, 41, 41, 53, 54, 60, 63, 75, 75, 78, 80, 119, 121, 128, 129, 132, 165, 167, 169, 170, 171, 173, 173, 176, 176, 179, 180, 190, 251, 253, 256, 258, 267, 273], "ζ = 1/4*": [19, 20, 39, 39, 46, 55, 57, 59, 60, 75, 76, 78, 79, 117, 121, 121, 129, 129, 165, 167, 169, 170, 172, 172, 175, 175, 178, 179, 180, 189, 251, 252, 256, 257, 269, 273], "ζ = 1/2": [33, 33, 34, 34, 56, 56, 57, 57, 76, 76, 79, 79, 89, 89, 119, 119, 129, 129, 166, 166, 170, 170, 171, 171, 176, 176, 179, 179, 185, 185, 251, 251, 256, 256, 272, 272]}}, "density_of_states": {"bin_width_cm-1": 20, "percent_of_modes": [0, 3, 18, 13, 2, 6, 8, 0, 27, 6, 0, 0, 10, 7]}, "mean_frequency_cm-1": 139, "mean_frequency_by_element_cm-1": {"Mg": 235, "Zn": 136, "Te": 109}, "debye_temperature_of_the_mean_frequency_K": 266, "widest_gap_cm-1": 56, "branch_groups": [{"branches": 18, "range_cm-1": [0, 138], "kinetic_energy_percent": {"Te": 72, "Zn": 24}}, {"branches": 12, "range_cm-1": [165, 192], "kinetic_energy_percent": {"Zn": 64, "Te": 36}}, {"branches": 6, "range_cm-1": [248, 276], "kinetic_energy_percent": {"Mg": 87, "Te": 12}}], "zero_point_energy_meV_per_atom": 25.8, "vibrational_free_energy_meV_per_atom": {"50 K": 25, "100 K": 19, "200 K": -6, "298 K": -42, "600 K": -197, "1000 K": -461}, "vibrational_entropy_J_per_K_mol_atoms": {"50 K": 6.7, "100 K": 16.4, "200 K": 30.6, "298 K": 39.9, "600 K": 56.9, "1000 K": 69.5}, "isochoric_heat_capacity_J_per_K_mol_atoms": {"50 K": 10.1, "100 K": 17.7, "200 K": 22.6, "298 K": 23.8, "600 K": 24.7, "1000 K": 24.8}, "isochoric_specific_heat_at_298_K_J_per_g_K": 0.266, "mean_on_site_force_constant_N_per_m": {"Mg": 85, "Zn": 84, "Te": 114}, "rms_displacement_along_one_axis_at_298_K_Å": {"Mg": 0.133, "Zn": 0.131, "Te": 0.115}, "rms_displacement_along_one_axis_at_0_K_Å": {"Mg": 0.062, "Zn": 0.051, "Te": 0.041}, "rms_displacement_by_axis_at_298_K_Å": {"Mg": {"a": 0.132, "b": 0.132, "c": 0.136}, "Zn": {"a": 0.13, "b": 0.13, "c": 0.131}, "Te": {"a": 0.114, "b": 0.113, "c": 0.117}}}, "structure": {"cell": {"a": 7.594, "b": 13.187, "c": 7.57, "beta": 109.24}, "sites": [["Mg", "4a", 0, 0.0854, 0], ["Zn", "4a", 0.0005, 0.2537, 0.4993], ["Zn", "4a", 0.0011, 0.417, -0.0005], ["Te", "4a", 0.3681, 0.4094, 0.1139], ["Te", "4a", 0.3702, 0.2424, 0.6284], ["Te", "4a", 0.3875, 0.082, 0.1295]], "relaxed_in": "r²SCAN+rVV10", "starting_structure": "a calculated one from the Alexandria database"}, "ground_state": {"method": "r²SCAN+rVV10", "program": "dft", "energy_above_hull_meV_per_atom": 15, "magnetic_order": "none"}, "notes_on_the_results": {"notes": ["The zone's boundary is listed only where a wave doubles the cell. The softest mode there has 69% of its kinetic energy on Te and 26% on Zn, and moves the atoms mostly along a."]}, "run_times": {"this_property": ["r²SCAN+rVV10 single point, 96 runs: from 23 s (12 atoms, 4×4×4 k-mesh) to 7.6 min (24 atoms, 32 k-points) on 4 vCPUs, summing to 2.3 h.", "r²SCAN+rVV10 single point, 67 runs: from 8 s (12 atoms, 4×4×4 k-mesh) to 82 s (24 atoms, 32 k-points) on 16 vCPUs, summing to 24 min.", "r²SCAN DFPT permittivity and Born charges with their ground state (12 atoms, 36 k-points, 108-point k-mesh for the density and further k-points of its own for the field's response): 10 min on 4 vCPUs (Intel Xeon 6975P-C).", "phonopy, phonon spectrum and thermal properties from given force constants (12 atoms): 4 s on 4 vCPUs (AMD EPYC).", "phonopy, phonon density of states from given force constants (12 atoms): 3 s on 4 vCPUs (AMD EPYC).", "phonopy, phonon dispersion from given force constants (12 atoms): 1 s on 4 vCPUs (Intel Xeon).", "Together these used 16 vCPU-hours."]}}